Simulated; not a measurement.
{"formula": "FrPdF5", "space_group": "Imma", "property": "spin–orbit splittings at the band edges", "method": {"name": "r²SCAN with spin–orbit coupling", "program": "dft", "known_error": "In our tests on 11 semiconductors with no atom heavier than tellurium, r²SCAN's split-off energies were typically 5% under the measured ones (in Carrier and Wei, arXiv:cond-mat/0403409), while its gaps are usually too narrow, and its spin splittings have had only one test against measurement (Sakano et al., arXiv:1205.3005)."}, "notes": ["The bands, and so the gap, were made self-consistent with spin–orbit coupling, with no atom moved.", "The crystal has an inversion, which with time reversal keeps every level twofold, so no band's spins are split.", "Coordinates of k are in the reciprocal axes of the conventional cell.", "The remaining notes are on the crystal's structure and ground state.", "Nearly all the compounds of Fr from which the hull is built are copies of like elements' compounds, so a missing competing phase is likelier than usual."], "caution": "The crystal's structure or ground state is in some doubt; see the notes after the results.", "structure": {"cell": {"a": 7.56, "b": 8.652, "c": 8.501}, "sites": [["Fr", "4e", 0, 0.25, 0.7206], ["Pd", "4c", 0.25, 0.25, 0.25], ["F", "4e", 0, 0.25, 0.3191], ["F", "8g", 0.25, 0.0298, 0.25], ["F", "8i", 0.1982, 0.25, 0.0308]], "relaxed_in": "r²SCAN", "starting_structure": "a guess, made by putting other elements into another crystal's structure, with its cell estimated from like compounds, by learned potentials and a fit to DFT's volumes"}, "values": {"r²SCAN_gap_without_the_coupling_eV": 0.45, "r²SCAN_gap_with_the_coupling_eV": 0.46, "valence_top_at": "Γ", "conduction_bottom_at": "near k = (0, 0, 0.46)", "valence_spin_splitting_meV": 0, "valence_spin_splitting_coefficient_α_eV_Å": 0, "conduction_spin_splitting_meV": 0, "conduction_spin_splitting_coefficient_α_eV_Å": 0}, "ground_state": {"method": "r²SCAN", "program": "dft", "energy_above_hull_meV_per_atom": 48, "magnetic_order": "none"}, "notes_on_the_results": {"notes": ["Without the coupling, neither edge is a threefold level that lies clear of the other bands, so no split-off energy is given.", "The remaining notes are on the crystal's structure and ground state.", "In r²SCAN, a gap as narrow as this crystal's is often half the real one, or less."]}, "run_times": {"this_property": ["r²SCAN+SOC single point with band energies (14 atoms, 4×4×4 k-mesh, with a search for the band edges over many further k-points): 2.8 min on 16 vCPUs (AMD EPYC)."]}}